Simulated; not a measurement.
{"material": "Si₀.₉₆₈₇₅Sn₀.₀₃₁₂₅/Ge on Ge(110)", "family": "junctions of silicon, germanium and tin", "design": {"substrate": "Ge", "face": "110", "first": "Si0.96875Sn0.03125", "second": "Ge"}, "junction": "Si₀.₉₆₈₇₅Sn₀.₀₃₁₂₅/Ge on Ge(110)", "substrate": "Ge", "face": "110", "method": "VASP. Each layer is strained to the substrate's lattice and relaxed in r²SCAN+rVV10. Its band edges are HSE06's, plus the shift that spin–orbit coupling gives the valence edge in r²SCAN. A superlattice of the two, relaxed in r²SCAN, lines them up. An alloy's conduction edge is the centre of its lowest unfolded valley. Its valence edge comes from the centre of its cell's three top levels, split again by the standard three-band formula, with its parents' calculated splitting under this strain and the cell's own strength of spin–orbit coupling.", "check_against_measurements": {"summary": "Against 19 measured junctions on (001), the barrier for holes missed by 0.10 eV on average, which passed narrowly. Most were measured by only one laboratory each, 17 have pure silicon as one side, and only three differ in tin, by up to 10%. The four barriers for electrons all join silicon to alloys with at most 35% germanium, so those in germanium-rich or tin alloys are unchecked, as are junctions of germanium with its tin alloys, the (110) face and the gaps.", "properties": {"barrier for holes": {"bar": "met", "least_change_taken_as_resolved": "0.2 eV"}, "barrier for electrons": {"bar": "missed, with only four measured junctions against the six needed, though those were 0.05 eV off on average", "least_change_taken_as_resolved": "0.2 eV"}}}, "limits": "The atoms are at rest and the interfaces abrupt. Each layer is taken as coherent and uniform, whether or not it could be grown so. This method's gaps are mostly too small, by up to about 0.3 eV in cubic III–V compounds, 0.5 in cubic II–VI ones and 0.9 in ZnO, so it can close a narrow gap that is really open. Against the centre of the top levels in cells of 256 atoms, in r²SCAN without spin–orbit coupling, an alloy's valence edge was mostly within 0.04 eV, but up to 0.12 too low in alloys of very unlike anions, whose highest, partly localised level lay up to 0.18 above it. The small cell also mixes the valleys, so the conduction edge can lie 0.3 eV above the cell's lowest level, and is then uncertain by about 0.1.", "definition": "A barrier is the step in energy that a carrier meets in passing from the first layer into the second, as the mean of the superlattice's two interfaces. For electrons it is the second layer's conduction edge less the first's, and for holes the first layer's valence edge less the second's.", "barriers_eV": {"HSE06": {"electrons": 0.419, "holes": -0.411}, "HSE06 with spin–orbit coupling": {"electrons": 0.419, "holes": -0.503}}, "alignment_as_calculated": "of type II, with electrons in the first layer and holes in the second, whose edges lie 0.30 eV apart", "first_layer": {"material": "Si0.96875Sn0.03125", "cell": "one special quasirandom structure of 32 atoms", "unstrained_a_by_Vegards_law_A": 5.466, "mean_strain_in_plane_percent": 3.37, "strain_along_growth_axis_percent": -1.42, "mean_tensile_stress_in_plane_GPa": 6.8, "mean_bond_lengths_A": {"Si–Si": 2.4, "Si–Sn": 2.559}, "band_gap_eV": {"HSE06": 0.804, "HSE06 with spin–orbit coupling": 0.8}, "HSE06_valleys_above_conduction_edge_eV": {"X": [0.14, 0.14, 0.0], "Δ": [0.01, 0.01, 0.05], "L": [0.54, 0.54, 0.98, 0.98], "Γ": [1.67]}, "splitting_of_top_two_valence_bands_from_its_parents_under_this_strain_eV": 0.397, "small_cells_own_highest_level_above_the_valence_edge_eV": 0.006, "structure_before_relaxing": {"cell_A": [[7.99, 0.0, 0.0], [0.0, 11.3, 0.0], [0.0, 0.0, 7.578]], "symbols": ["Si", "Si", "Si", "Si", "Si", "Si", "Si", "Si", "Si", "Si", "Si", "Si", "Si", "Si", "Si", "Si", "Si", "Si", "Si", "Si", "Si", "Si", "Si", "Si", "Si", "Si", "Si", "Si", "Si", "Sn", "Si", "Si"], "positions_A": [[0.0, 0.0, 0.947], [0.0, 1.412, 2.842], [1.998, 2.825, 2.842], [1.998, 4.238, 0.947], [0.0, 0.0, 4.736], [0.0, 1.412, 6.631], [1.998, 2.825, 6.631], [1.998, 4.238, 4.736], [0.0, 5.65, 0.947], [0.0, 7.062, 2.842], [1.998, 8.475, 2.842], [1.998, 9.888, 0.947], [0.0, 5.65, 4.736], [0.0, 7.062, 6.631], [1.998, 8.475, 6.631], [1.998, 9.888, 4.736], [3.995, 0.0, 0.947], [3.995, 1.412, 2.842], [5.993, 2.825, 2.842], [5.993, 4.238, 0.947], [3.995, 0.0, 4.736], [3.995, 1.412, 6.631], [5.993, 2.825, 6.631], [5.993, 4.238, 4.736], [3.995, 5.65, 0.947], [3.995, 7.062, 2.842], [5.993, 8.475, 2.842], [5.993, 9.888, 0.947], [3.995, 5.65, 4.736], [3.995, 7.062, 6.631], [5.993, 8.475, 6.631], [5.993, 9.888, 4.736]]}, "structure_after_relaxing": {"cell_A": [[7.99, 0.0, 0.0], [0.0, 11.3, 0.0], [0.0, 0.0, 7.62]], "symbols": ["Si", "Si", "Si", "Si", "Si", "Si", "Si", "Si", "Si", "Si", "Si", "Si", "Si", "Si", "Si", "Si", "Si", "Si", "Si", "Si", "Si", "Si", "Si", "Si", "Si", "Si", "Si", "Si", "Si", "Sn", "Si", "Si"], "positions_A": [[-0.0, 0.014, 0.975], [-0.0, 1.434, 2.858], [1.979, 2.786, 2.858], [1.982, 4.223, 0.97], [0.0, 0.014, 4.74], [0.0, 1.425, 6.668], [1.997, 2.808, 6.668], [1.982, 4.223, 4.745], [0.0, 5.64, 0.955], [0.0, 7.076, 2.858], [1.997, 8.455, 2.858], [1.976, 9.929, 0.974], [-0.0, 5.64, 4.76], [-0.0, 7.086, 6.668], [1.879, 8.562, 6.668], [1.976, 9.929, 4.741], [3.995, -0.012, 0.952], [3.995, 1.422, 2.858], [6.012, 2.786, 2.858], [6.008, 4.223, 0.97], [3.995, -0.012, 4.763], [3.995, 1.425, 6.668], [5.993, 2.808, 6.668], [6.008, 4.223, 4.745], [3.995, 5.535, 1.057], [3.995, 7.055, 2.858], [5.994, 8.455, 2.858], [6.014, 9.929, 0.974], [3.995, 5.535, 4.658], [3.995, 7.095, 6.668], [6.111, 8.562, 6.668], [6.014, 9.929, 4.741]]}}, "second_layer": {"material": "Ge", "cell": "four atoms", "unstrained_a_by_Vegards_law_A": 5.65, "mean_strain_in_plane_percent": 0.0, "strain_along_growth_axis_percent": -0.0, "mean_tensile_stress_in_plane_GPa": -0.1, "mean_bond_lengths_A": {"Ge–Ge": 2.447}, "band_gap_eV": {"HSE06": 0.812, "HSE06 with spin–orbit coupling": 0.716}, "HSE06_valleys_above_conduction_edge_eV": {"L": [-0.0, -0.0, 0.0, 0.0], "Γ": [0.09], "Δ": [0.24, 0.24, 0.24], "X": [0.44, 0.44, 0.44]}, "r2SCAN_splitting_of_top_two_valence_bands_eV": 0.0, "structure_before_relaxing": {"cell_A": [[3.995, 0.0, 0.0], [0.0, 5.65, 0.0], [0.0, 0.0, 3.995]], "symbols": ["Ge", "Ge", "Ge", "Ge"], "positions_A": [[0.0, 0.0, 0.999], [0.0, 1.412, 2.996], [1.998, 2.825, 2.996], [1.998, 4.238, 0.999]]}, "structure_after_relaxing": {"cell_A": [[3.995, 0.0, 0.0], [0.0, 5.65, 0.0], [0.0, 0.0, 3.995]], "symbols": ["Ge", "Ge", "Ge", "Ge"], "positions_A": [[0.0, 0.0, 0.999], [0.0, 1.412, 2.996], [1.998, 2.825, 2.996], [1.998, 4.238, 0.999]]}}, "superlattice_before_relaxing": {"cell_A": [[7.99, 0.0, 0.0], [0.0, 11.3, 0.0], [0.0, 0.0, 31.221]], "symbols": ["Si", "Si", "Si", "Si", "Si", "Si", "Si", "Si", "Si", "Si", "Si", "Si", "Si", "Si", "Si", "Si", "Si", "Si", "Si", "Si", "Si", "Si", "Si", "Si", "Si", "Si", "Si", "Si", "Si", "Sn", "Si", "Si", "Si", "Si", "Si", "Si", "Si", "Si", "Si", "Si", "Si", "Si", "Si", "Si", "Si", "Si", "Si", "Si", "Si", "Si", "Si", "Si", "Si", "Si", "Si", "Si", "Si", "Si", "Si", "Si", "Si", "Sn", "Si", "Si", "Ge", "Ge", "Ge", "Ge", "Ge", "Ge", "Ge", "Ge", "Ge", "Ge", "Ge", "Ge", "Ge", "Ge", "Ge", "Ge", "Ge", "Ge", "Ge", "Ge", "Ge", "Ge", "Ge", "Ge", "Ge", "Ge", "Ge", "Ge", "Ge", "Ge", "Ge", "Ge", "Ge", "Ge", "Ge", "Ge", "Ge", "Ge", "Ge", "Ge", "Ge", "Ge", "Ge", "Ge", "Ge", "Ge", "Ge", "Ge", "Ge", "Ge", "Ge", "Ge", "Ge", "Ge", "Ge", "Ge", "Ge", "Ge", "Ge", "Ge", "Ge", "Ge", "Ge", "Ge"], "positions_A": [[0.0, 0.014, 0.975], [0.0, 1.434, 2.858], [1.979, 2.786, 2.858], [1.982, 4.223, 0.97], [0.0, 0.014, 4.74], [0.0, 1.425, 6.668], [1.997, 2.808, 6.668], [1.982, 4.223, 4.745], [0.0, 5.64, 0.955], [0.0, 7.076, 2.858], [1.997, 8.455, 2.858], [1.976, 9.929, 0.974], [0.0, 5.64, 4.76], [0.0, 7.086, 6.668], [1.879, 8.562, 6.668], [1.976, 9.929, 4.741], [3.995, 11.288, 0.952], [3.995, 1.422, 2.858], [6.012, 2.786, 2.858], [6.008, 4.223, 0.97], [3.995, 11.288, 4.763], [3.995, 1.425, 6.668], [5.993, 2.808, 6.668], [6.008, 4.223, 4.745], [3.995, 5.535, 1.057], [3.995, 7.055, 2.858], [5.994, 8.455, 2.858], [6.014, 9.929, 0.974], [3.995, 5.535, 4.658], [3.995, 7.095, 6.668], [6.111, 8.562, 6.668], [6.014, 9.929, 4.741], [0.0, 0.014, 8.595], [0.0, 1.434, 10.478], [1.979, 2.786, 10.478], [1.982, 4.223, 8.59], [0.0, 0.014, 12.36], [0.0, 1.425, 14.288], [1.997, 2.808, 14.288], [1.982, 4.223, 12.365], [0.0, 5.64, 8.575], [0.0, 7.076, 10.478], [1.997, 8.455, 10.478], [1.976, 9.929, 8.594], [0.0, 5.64, 12.38], [0.0, 7.086, 14.288], [1.879, 8.562, 14.288], [1.976, 9.929, 12.361], [3.995, 11.288, 8.572], [3.995, 1.422, 10.478], [6.012, 2.786, 10.478], [6.008, 4.223, 8.59], [3.995, 11.288, 12.383], [3.995, 1.425, 14.288], [5.993, 2.808, 14.288], [6.008, 4.223, 12.365], [3.995, 5.535, 8.677], [3.995, 7.055, 10.478], [5.994, 8.455, 10.478], [6.014, 9.929, 8.594], [3.995, 5.535, 12.278], [3.995, 7.095, 14.288], [6.111, 8.562, 14.288], [6.014, 9.929, 12.361], [7.99, 0.0, 16.239], [7.99, 1.412, 18.236], [1.998, 2.825, 18.236], [1.998, 4.238, 16.239], [7.99, 0.0, 20.234], [7.99, 1.412, 22.232], [1.998, 2.825, 22.232], [1.998, 4.238, 20.234], [7.99, 0.0, 24.229], [7.99, 1.412, 26.227], [1.998, 2.825, 26.227], [1.998, 4.238, 24.229], [7.99, 0.0, 28.224], [7.99, 1.412, 30.222], [1.998, 2.825, 30.222], [1.998, 4.238, 28.224], [7.99, 5.65, 16.239], [7.99, 7.062, 18.236], [1.998, 8.475, 18.236], [1.998, 9.888, 16.239], [7.99, 5.65, 20.234], [7.99, 7.062, 22.232], [1.998, 8.475, 22.232], [1.998, 9.888, 20.234], [7.99, 5.65, 24.229], [7.99, 7.062, 26.227], [1.998, 8.475, 26.227], [1.998, 9.888, 24.229], [7.99, 5.65, 28.224], [7.99, 7.062, 30.222], [1.998, 8.475, 30.222], [1.998, 9.888, 28.224], [3.995, 0.0, 16.239], [3.995, 1.412, 18.236], [5.993, 2.825, 18.236], [5.993, 4.238, 16.239], [3.995, 0.0, 20.234], [3.995, 1.412, 22.232], [5.993, 2.825, 22.232], [5.993, 4.238, 20.234], [3.995, 0.0, 24.229], [3.995, 1.412, 26.227], [5.993, 2.825, 26.227], [5.993, 4.238, 24.229], [3.995, 0.0, 28.224], [3.995, 1.412, 30.222], [5.993, 2.825, 30.222], [5.993, 4.238, 28.224], [3.995, 5.65, 16.239], [3.995, 7.062, 18.236], [5.993, 8.475, 18.236], [5.993, 9.888, 16.239], [3.995, 5.65, 20.234], [3.995, 7.062, 22.232], [5.993, 8.475, 22.232], [5.993, 9.888, 20.234], [3.995, 5.65, 24.229], [3.995, 7.062, 26.227], [5.993, 8.475, 26.227], [5.993, 9.888, 24.229], [3.995, 5.65, 28.224], [3.995, 7.062, 30.222], [5.993, 8.475, 30.222], [5.993, 9.888, 28.224]]}, "superlattice_after_relaxing": {"cell_A": [[7.99, 0.0, 0.0], [0.0, 11.3, 0.0], [0.0, 0.0, 31.221]], "symbols": ["Si", "Si", "Si", "Si", "Si", "Si", "Si", "Si", "Si", "Si", "Si", "Si", "Si", "Si", "Si", "Si", "Si", "Si", "Si", "Si", "Si", "Si", "Si", "Si", "Si", "Si", "Si", "Si", "Si", "Sn", "Si", "Si", "Si", "Si", "Si", "Si", "Si", "Si", "Si", "Si", "Si", "Si", "Si", "Si", "Si", "Si", "Si", "Si", "Si", "Si", "Si", "Si", "Si", "Si", "Si", "Si", "Si", "Si", "Si", "Si", "Si", "Sn", "Si", "Si", "Ge", "Ge", "Ge", "Ge", "Ge", "Ge", "Ge", "Ge", "Ge", "Ge", "Ge", "Ge", "Ge", "Ge", "Ge", "Ge", "Ge", "Ge", "Ge", "Ge", "Ge", "Ge", "Ge", "Ge", "Ge", "Ge", "Ge", "Ge", "Ge", "Ge", "Ge", "Ge", "Ge", "Ge", "Ge", "Ge", "Ge", "Ge", "Ge", "Ge", "Ge", "Ge", "Ge", "Ge", "Ge", "Ge", "Ge", "Ge", "Ge", "Ge", "Ge", "Ge", "Ge", "Ge", "Ge", "Ge", "Ge", "Ge", "Ge", "Ge", "Ge", "Ge", "Ge", "Ge"], "positions_A": [[-0.0, -0.052, 0.989], [-0.0, 1.436, 2.827], [1.988, 2.792, 2.846], [2.0, 4.273, 0.994], [-0.0, 0.034, 4.728], [-0.0, 1.435, 6.658], [1.998, 2.814, 6.66], [1.979, 4.221, 4.736], [-0.0, 5.619, 1.001], [-0.0, 7.083, 2.871], [1.997, 8.453, 2.877], [2.001, 9.907, 1.0], [-0.0, 5.639, 4.76], [-0.0, 7.091, 6.66], [1.878, 8.567, 6.657], [1.973, 9.944, 4.741], [3.995, 11.261, 1.004], [3.995, 1.431, 2.868], [6.002, 2.792, 2.846], [5.99, 4.273, 0.994], [3.995, 11.295, 4.765], [3.995, 1.432, 6.663], [5.992, 2.814, 6.66], [6.011, 4.221, 4.736], [3.995, 5.627, 0.963], [3.995, 7.075, 2.83], [5.993, 8.453, 2.877], [5.989, 9.907, 1.0], [3.995, 5.526, 4.617], [3.995, 7.098, 6.631], [6.112, 8.567, 6.657], [6.018, 9.944, 4.741], [0.0, 0.018, 8.579], [0.0, 1.44, 10.459], [1.98, 2.791, 10.459], [1.983, 4.231, 8.576], [0.0, 0.014, 12.335], [0.0, 1.451, 14.235], [1.998, 2.799, 14.232], [1.982, 4.236, 12.338], [0.0, 5.645, 8.563], [0.0, 7.083, 10.459], [1.996, 8.46, 10.46], [1.977, 9.934, 8.581], [0.0, 5.64, 12.351], [0.0, 7.105, 14.232], [1.877, 8.551, 14.24], [1.977, 9.938, 12.336], [3.995, 11.292, 8.56], [3.995, 1.429, 10.459], [6.011, 2.791, 10.459], [6.008, 4.231, 8.576], [3.995, 11.287, 12.354], [3.995, 1.447, 14.229], [5.993, 2.799, 14.232], [6.008, 4.236, 12.338], [3.995, 5.545, 8.656], [3.995, 7.065, 10.463], [5.994, 8.46, 10.46], [6.013, 9.934, 8.581], [3.995, 5.539, 12.266], [3.995, 7.108, 14.276], [6.113, 8.551, 14.24], [6.014, 9.938, 12.336], [7.99, 0.075, 16.226], [7.99, 1.405, 18.269], [1.987, 2.817, 18.242], [1.974, 4.187, 16.213], [7.99, -0.024, 20.247], [7.99, 1.401, 22.24], [1.996, 2.82, 22.236], [2.001, 4.239, 20.237], [7.99, -0.003, 24.245], [7.99, 1.404, 26.248], [1.996, 2.819, 26.247], [1.997, 4.226, 24.243], [7.99, 0.001, 28.253], [7.99, 1.389, 30.275], [1.996, 2.835, 30.278], [1.997, 4.223, 28.253], [7.99, 5.672, 16.188], [7.99, 7.055, 18.216], [1.997, 8.48, 18.211], [1.97, 9.915, 16.21], [7.99, 5.652, 20.229], [7.99, 7.056, 22.238], [1.999, 8.469, 22.242], [2.002, 9.87, 20.232], [7.99, 5.644, 24.242], [7.99, 7.054, 26.247], [1.998, 8.472, 26.248], [1.997, 9.882, 24.243], [7.99, 5.649, 28.255], [7.99, 7.043, 30.276], [1.999, 8.484, 30.273], [1.997, 9.878, 28.255], [3.995, 0.024, 16.183], [3.995, 1.405, 18.217], [6.004, 2.817, 18.242], [6.016, 4.187, 16.213], [3.995, -0.005, 20.225], [3.995, 1.405, 22.232], [5.994, 2.82, 22.236], [5.989, 4.239, 20.237], [3.995, -0.003, 24.24], [3.995, 1.403, 26.247], [5.994, 2.819, 26.247], [5.994, 4.226, 24.243], [3.995, 0.001, 28.257], [3.995, 1.392, 30.281], [5.994, 2.835, 30.278], [5.993, 4.223, 28.253], [3.995, 5.559, 16.344], [3.995, 7.051, 18.269], [5.994, 8.48, 18.211], [6.021, 9.915, 16.21], [3.995, 5.66, 20.273], [3.995, 7.056, 22.268], [5.991, 8.469, 22.242], [5.988, 9.87, 20.232], [3.995, 5.64, 24.255], [3.995, 7.054, 26.247], [5.992, 8.472, 26.248], [5.994, 9.882, 24.243], [3.995, 5.645, 28.242], [3.995, 7.042, 30.247], [5.991, 8.484, 30.273], [5.993, 9.878, 28.255]]}, "run_times": ["r²SCAN+rVV10 relaxation of a strained layer in VASP, 2 runs (4 to 32 atoms): 65 to 908 s each on 16 vCPUs (Intel Xeon).", "r²SCAN and HSE06 levels of a strained layer in VASP, 2 runs (4 to 32 atoms): 246 to 402 s each on 16 vCPUs (Intel Xeon).", "r²SCAN levels of a strained layer, without and with spin–orbit coupling, in VASP, 2 runs (4 to 32 atoms): 62 to 241 s each on 16 vCPUs (Intel Xeon).", "r²SCAN relaxation of the superlattice in VASP (128 atoms): 1,774 s on 60 vCPUs (AMD EPYC)."]}